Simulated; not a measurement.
{"formula": "ScVZn4", "space_group": "F-43m", "property": "orbital make-up of the electronic states", "method": {"name": "r²SCAN, with Löwdin's projections of the states", "program": "our DFT code", "known_error": "In our tests on 61 crystals, our DFT code and VASP agreed within 0.05 eV on a centre and 1 point on a share nine times in ten, but another choice of orbitals often changes a share by 10 to 60% of itself, and typically moves a centre by 0.1 eV, or by 0.3 for an early metal's d and 0.7 for a metal's p."}, "notes": ["Our DFT code projects the states on free atoms' orbitals, made orthogonal by Löwdin's method, and our own script averages over energy, so counts and shares are approximate.", "A shell's centre is the mean energy of the middle 80% of its filled states, over all its element's atoms, and its marks are the means around their 10% and 90% points. Its count includes its share of the bonds, so a formally empty shell has one too.", "In our tests against measurement (in arXiv:1505.05245 and arXiv:2007.11150), r²SCAN put the d states of Zn and Cd 1.6 to 3.2 eV too high.", "Energies are from the Fermi level, and states are counted down to −17 eV. A shell may have gaps between its marks, so its centre is a mean and needn't be a level. Weight in a distant band can pull a mark far out, and the centre too.", "Densities of states are of both spins, and are converged to about 5%, except beside narrow peaks and in dips. Those at the Fermi level are averaged over about 0.1 eV, so beside a steep edge they take in its tail.", "The rest of the states lies in shells that aren't named, such as most elements' outer s, or in no orbital, as between the atoms. Most metals' empty p shells aren't projected on, so their neighbours' counts and shares take in part of that weight.", "The d shell of Sc is wide enough to take in part of the neighbours' states, so its weight in the filled states and at the Fermi level can be too high.", "The remaining notes are on the crystal's structure and ground state.", "r²SCAN can give a metal moments that are too large, or that the real one lacks, and can choose the wrong order."], "values": {"filled_shells": {"Sc 3d": {"electrons_per_atom": 2.2, "centre_eV": -1.69, "lower_mark_eV": -5.7, "upper_mark_eV": -0.4}, "V 3d": {"electrons_per_atom": 4.1, "centre_eV": -1.23, "lower_mark_eV": -3.0, "upper_mark_eV": -0.4}, "Zn 3d": {"electrons_per_atom": 10.0, "centre_eV": -7.52, "lower_mark_eV": -8.2, "upper_mark_eV": -7.0}}, "states_at_the_fermi_level_per_eV_per_atom": 0.32, "mean_states_per_eV_per_atom_in_ranges_from_the_fermi_level": {"−1.5 to 0 eV": 0.7, "−0.3 to 0 eV": 0.35, "0 to 0.3 eV": 0.3, "0 to 1.5 eV": 0.42}, "shares_at_the_fermi_level_percent": {"V 3d": 37, "Sc 3d": 23, "Zn 3d": 2, "the rest": 38}, "states_at_the_fermi_level_per_eV_per_atom_of_its_element": {"Sc 3d": 0.44, "V 3d": 0.72, "Zn 3d": 0.009}}, "structure": {"cell": {"a": 7.162}, "sites": [["Sc", "4a", 0, 0, 0], ["V", "4c", 0.25, 0.25, 0.25], ["Zn", "16e", 0.6246, 0.6246, 0.6246]], "relaxed_in": "r²SCAN", "starting_structure": "a calculated one from the Alexandria database"}, "ground_state": {"method": "r²SCAN", "program": "our DFT code", "energy_above_hull_meV_per_atom": 0, "magnetic_order": "ferromagnetic"}, "notes_on_the_results": {"notes": ["Within 1.5 eV of the Fermi level the density of states, per eV and atom and averaged over about 0.1 eV, is highest (1.40) at −1.05 eV. It stays above half of that from −1.33 to −0.78 eV. Within 1.5 eV of the Fermi level it is lowest (0.19) at +0.65 eV."]}, "run_times": {"this_property": ["Our DFT code, r²SCAN single point with density of states (6 atoms, 9×9×9 k-mesh, 16×16×16 k-mesh for the density of states, spin-polarised): 53 s on 4 vCPUs (AMD EPYC)."]}}